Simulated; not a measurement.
{"formula": "Y3Al2Sn2", "space_group": "Immm", "property": "Bader charges", "method": {"name": "r²SCAN, with Bader's analysis of the density", "program": "our DFT code", "known_error": "In our tests on over 100 crystals, our DFT code's and VASP's mean charges of an element differed by 0.01 e in the median, and by about 0.3 e at most, in perchlorates, where our DFT code's match a calculation with all the electrons."}, "notes": ["Sites are numbered by element in the order of the structure's list, and are given only where an element's atoms differ by 0.05 e or more.", "A Bader charge is not an oxidation state: in a salt it's usually smaller, and in an alloy it also counts how the atoms share the space.", "Our own script averages the atoms' charges, and gives any maximum of the density on a bond between two like atoms of a non-metal or metalloid to those atoms.", "Electrons between the atoms, as in an electride, count as an atom's unless the density has a maximum there.", "The values leave out spin–orbit coupling."], "caution": "Some of these results are doubtful; see the notes after them.", "values": {"mean_charges_e": {"Y": 1.53, "Al": null, "Sn": -2.19}, "charges_of_unlike_sites_e": {"Y1": 1.57, "Y2": 1.51}, "mean_basin_volumes_Å3": {"Y": 18.4, "Al": 19.4, "Sn": 40.0}, "electrons_outside_the_atoms_per_formula_unit": null}, "structure": {"cell": {"a": 4.25, "b": 4.374, "c": 19.123}, "sites": [["Y", "2a", 0, 0, 0], ["Y", "4j", 0.5, 0, 0.1848], ["Al", "4i", 0, 0, 0.4355], ["Sn", "4j", 0.5, 0, 0.3501]], "relaxed_in": "r²SCAN", "starting_structure": "a calculated one from the Alexandria database"}, "ground_state": {"method": "r²SCAN", "program": "our DFT code", "energy_above_hull_meV_per_atom": 58, "magnetic_order": "none"}, "notes_on_the_results": {"notes": ["The density has maxima away from the nuclei, whose 0.63 electrons per formula unit belong to no atom.", "Some are so faint that a small change of the density could remove them. Al has +0.21 e with them and about −0.10 without, so its charge is not settled.", "The basins leave out 2% of the cell, where the density is under 0.001 electrons per bohr³ or belongs to no atom."]}, "run_times": {"this_property": ["Our DFT code, r²SCAN single point with Bader charges (7 atoms, 512 k-points): 23 s on 4 vCPUs (AMD EPYC)."]}}